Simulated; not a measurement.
{"material": "Pm-3m RuAl(100) on Pm-3m MgAg(100)", "family": "joints between two conductors", "design": {"substrate": "MgAg", "film": "RuAl", "fit": 1}, "method": "One abrupt interface between two stoichiometric slabs in vacuum, at 0 K, with the film strained to the substrate. Indices are on the axes of each space group's standard setting. Each crystal was relaxed beforehand in r²SCAN+rVV10 in VASP. The learned potential PET-MAD ranked its faces and endings, and with D3 chose the arrangement, and but for magnetic metals and some other magnets set the film's thinning and inner displacements and each slab's far face, which DFT holds as they are. r²SCAN+rVV10 in our DFT code (PAW, 480 eV, dipole correction) relaxed up to 6 Å on each side of the interface, and the same atoms of each slab alone, for up to three pairs of endings. The values are those of the pair with the highest work of separation less the cost of its two cuts, which is the potential's less what the bare slabs gain in DFT.", "check_against_measurements": {"summary": "The works were compared with published values for 30 pairs. The 6 pairs of solid elements, whose values rest on estimated surface energies, were 0.27 J/m² off (root mean square), but the 24 of a metal on a carbide, nitride or boride, mostly measured as liquid drops and then raised by 28% (the median by which the solid metals' calculated surface energies exceed their liquids' measured surface tensions), were 1.3 J/m² too high on average, and their differences hardly beat predicting none (1.15 against 1.26 J/m²). The work functions of 41 faces, nearly all of elements, were 0.31 eV off, and 0.11 eV too low on average. Works between other compounds, and the distance, are unchecked. About a fifth of the library was added after this comparison: most of its magnets, ordered alloys and semimetals, every crystal of over 24 atoms, and those with Pr, Nd or a noble gas.", "properties": {"work of separation": {"bar": "missed, with an error in a change of 1.18 J/m², against a bar of 0.45 and 1.44 for predicting no change", "least_change_taken_as_resolved": "1.45 J/m²"}, "contact potential": {"bar": "missed, with an error in a change of 0.41 eV, against a bar of 0.30 and 0.82 for predicting no change", "least_change_taken_as_resolved": "0.45 eV"}}}, "warnings": ["Nothing tests how far the two crystals would react in time, or whether this interface could be grown. Other faces, endings or oxygen contents can give very different values."], "caution": "Some of these results are doubtful; see the notes after them.", "substrate": {"formula": "MgAg", "space_group": "Pm-3m", "lattice_lengths_A": [3.286, 3.286, 3.286], "face": "(100)", "cells_in_the_ending": 1, "outer_planes_before_relaxing": "Mg, Ag at 1.6 Å", "on_the_relaxed_bare_face": "each element's outermost atom lies at a depth of 0.0 Å for Mg and 1.6 Å for Ag", "bare_work_function_eV": 3.48}, "film": {"formula": "RuAl", "space_group": "Pm-3m", "lattice_lengths_A": [2.979, 2.979, 2.979], "face": "(100)", "cells_in_the_ending": 1, "outer_planes_before_relaxing": "Ru, Al at 1.5 Å, Ru at 3.0 Å", "on_the_relaxed_bare_face": "each element's outermost atom lies at a depth of 0.0 Å for Ru and 1.4 Å for Al", "note": "The lattice lengths are the unstrained crystal's, and the bare levels the strained film's.", "bare_work_function_eV": 4.48}, "fit": "5 cells of RuAl(100) on 4 of MgAg(100), with [02-1] along [010], in 43.2 Å² and 72 atoms; the film is strained by −1.3% and −1.3% in the plane and +1.5% along its normal", "values": {"work_of_separation_J_per_m2": 3.39, "shortest_distance_across_A": 2.61, "contact_potential_eV": 1.0}, "standard_errors": {}, "definitions": {"work_of_separation_J_per_m2": "The energy to part the interface into two relaxed slabs, with the film still strained.", "shortest_distance_across_A": "The shortest distance between an atom of the substrate and one of the film.", "contact_potential_eV": "The film's work function less the substrate's, on the bare faces that join."}, "search": ["the learned potential PET-MAD, with D3's dispersion, relaxed 32 placings of 4 pairs of endings, and has a work of separation of 3.77 J/m² for this one", "MgAg ends, before relaxing and in one cell of its face, in Mg, Ag at 1.6 Å", "RuAl ends, before relaxing and in one cell of its face, in Ru, Al at 1.5 Å, Ru at 3.0 Å"], "other_endings": ["in the same DFT with MgAg ending in Ag, Mg at 1.6 Å, which ranks 0.20 J/m² behind: contact potential +0.24 eV and work of separation 3.19 J/m², with a bare work function of 4.24 eV for MgAg and Ru–Ag nearest across (its joined cell's furthest atom, of Mg, moved 2.01 Å; less sure, for a rearranged joined cell and the start of a reaction or of mixing)"], "bonding": "shortest distance across 2.61 Å (Ru–Mg, the film's atom first); contacts within 1.17 times their covalent radii and 0.7 Å of both atoms' shortest: Ru–Mg 37.0 per nm² at 2.61–2.93 Å, Ru–Ag 9.3 per nm² at 2.94–3.02 Å, Al–Mg 2.3 per nm² at 2.97 Å", "structure": {"cell_A": [[6.572, 0.0, 0.0], [0.0, 6.572, 0.0], [0.0, 0.0, 38.4]], "symbols": "Ag Mg Ag Mg Ag Mg Ag Mg Ag Mg Ag Mg Ag Mg Ag Mg Ag Mg Ag Mg Ag Mg Ag Mg Ag Mg Ag Mg Ag Mg Ag Mg Al Ru Al Ru Al Ru Al Ru Al Ru Al Ru Al Ru Al Ru Al Ru Al Ru Al Ru Al Ru Al Ru Al Ru Al Ru Al Ru Al Ru Al Ru Al Ru Al Ru", "substrate_atoms": 32, "positions_from_the_learned_potential_A": [[1.64, 1.64, 7.44], [6.57, 6.57, 8.98], [1.64, 1.64, 10.65], [0.0, 0.0, 12.26], [1.64, 1.64, 13.91], [6.55, 6.46, 15.76], [1.8, 1.57, 16.88], [0.55, 1.36, 19.09], [1.64, 4.93, 7.44], [6.57, 3.28, 8.98], [1.64, 4.93, 10.65], [0.0, 3.29, 12.26], [1.64, 4.93, 13.91], [0.1, 3.38, 15.59], [1.97, 5.47, 18.44], [6.04, 4.01, 18.96], [4.93, 1.64, 7.44], [3.28, 6.57, 8.98], [4.93, 1.64, 10.65], [3.29, 0.0, 12.26], [4.93, 1.64, 13.91], [3.31, 6.54, 15.49], [5.04, 1.87, 17.07], [4.53, 0.06, 19.0], [4.93, 4.93, 7.44], [3.28, 3.28, 8.98], [4.93, 4.93, 10.65], [3.29, 3.29, 12.26], [4.93, 4.93, 13.91], [3.23, 3.28, 15.4], [4.59, 4.81, 17.0], [3.2, 2.83, 18.86], [1.94, 5.36, 30.96], [2.6, 0.76, 29.66], [1.94, 5.36, 28.11], [2.6, 0.76, 26.64], [1.94, 5.36, 25.14], [2.61, 0.77, 23.65], [1.97, 5.38, 22.27], [2.56, 0.7, 20.66], [3.26, 2.73, 30.96], [3.92, 4.7, 29.66], [3.26, 2.73, 28.11], [3.92, 4.7, 26.64], [3.26, 2.74, 25.14], [3.93, 4.7, 23.65], [3.26, 2.71, 22.15], [3.81, 4.7, 20.63], [5.89, 4.05, 30.96], [6.54, 6.02, 29.66], [5.89, 4.04, 28.11], [6.54, 6.02, 26.64], [5.89, 4.04, 25.14], [6.53, 6.02, 23.64], [5.86, 4.03, 22.13], [0.09, 5.93, 20.68], [0.63, 1.42, 30.96], [1.29, 3.39, 29.66], [0.63, 1.42, 28.11], [1.29, 3.39, 26.64], [0.63, 1.41, 25.14], [1.28, 3.38, 23.64], [0.62, 1.45, 22.11], [1.37, 3.53, 20.66], [4.57, 0.1, 30.96], [5.23, 2.07, 29.66], [4.57, 0.1, 28.11], [5.23, 2.07, 26.64], [4.57, 0.1, 25.14], [5.23, 2.07, 23.64], [4.59, 0.09, 22.11], [5.18, 2.08, 20.64]], "relaxed_positions_A": [[1.64, 1.64, 7.44], [6.57, 6.57, 8.98], [1.64, 1.64, 10.65], [0.0, 0.0, 12.26], [1.64, 1.64, 13.91], [6.55, 6.48, 15.73], [1.76, 1.57, 16.92], [0.56, 1.37, 19.21], [1.64, 4.93, 7.44], [6.57, 3.28, 8.98], [1.64, 4.93, 10.65], [0.0, 3.29, 12.26], [1.64, 4.93, 13.91], [0.07, 3.37, 15.61], [1.98, 5.51, 18.5], [6.02, 3.98, 19.04], [4.93, 1.64, 7.44], [3.28, 6.57, 8.98], [4.93, 1.64, 10.65], [3.29, 0.0, 12.26], [4.93, 1.64, 13.91], [3.3, 6.56, 15.52], [5.04, 1.84, 17.13], [4.56, 0.04, 19.11], [4.93, 4.93, 7.44], [3.28, 3.28, 8.98], [4.93, 4.93, 10.65], [3.29, 3.29, 12.26], [4.93, 4.93, 13.91], [3.24, 3.28, 15.45], [4.61, 4.83, 17.04], [3.2, 2.81, 18.92], [1.94, 5.36, 31.08], [2.6, 0.76, 29.78], [1.94, 5.36, 28.22], [2.6, 0.76, 26.75], [1.93, 5.36, 25.25], [2.6, 0.78, 23.76], [1.96, 5.4, 22.41], [2.58, 0.69, 20.78], [3.25, 2.74, 31.08], [3.91, 4.7, 29.78], [3.25, 2.73, 28.22], [3.91, 4.7, 26.75], [3.26, 2.74, 25.25], [3.93, 4.7, 23.76], [3.25, 2.69, 22.28], [3.75, 4.68, 20.75], [5.88, 4.05, 31.08], [6.54, 6.02, 29.78], [5.88, 4.05, 28.22], [6.54, 6.02, 26.75], [5.89, 4.04, 25.25], [6.52, 6.03, 23.75], [5.84, 4.02, 22.24], [0.11, 5.89, 20.78], [0.62, 1.42, 31.08], [1.28, 3.39, 29.78], [0.62, 1.42, 28.22], [1.28, 3.39, 26.75], [0.63, 1.41, 25.25], [1.27, 3.38, 23.75], [0.61, 1.46, 22.18], [1.4, 3.59, 20.76], [4.57, 0.11, 31.08], [5.22, 2.08, 29.78], [4.57, 0.1, 28.22], [5.23, 2.08, 26.75], [4.56, 0.11, 25.25], [5.24, 2.06, 23.74], [4.61, 0.08, 22.2], [5.15, 2.09, 20.74]], "largest_force_eV_per_A": 0.028}, "notes_on_the_results": {"warnings": ["The joined cell has rearranged, moving an atom of Mg in MgAg by 1.5 Å, and another search could end elsewhere."]}, "run_times": ["structure search with the learned potential PET-MAD and D3 (72 atoms): 124 s on 16 vCPUs (AMD EPYC).", "r²SCAN+rVV10 relaxation of a slab in our DFT code, 5 runs (32 to 72 atoms): 34 to 300 s each on 16 vCPUs (AMD EPYC).", "r²SCAN+rVV10 single point of a slab in our DFT code, 5 runs (32 to 72 atoms): 22 to 207 s each on 16 vCPUs (AMD EPYC)."]}